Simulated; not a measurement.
{"material": "amorphous Si₆Se₉₄", "nominal_atomic_percent": {"Se": 94.0, "Si": 6.0}, "how_its_cells_were_made": "A learned potential (a NEP) cooled 6 melts of about 100 atoms (starting temperature 1200 K) at 0.7 K/ps, under 0.3 GPa, and another, PET-MAD, annealed them. VASP, in r²SCAN+rVV10 without spin, then relaxed each glass's atoms and volume at 0 K. The melts were cooled under a load, which was chosen to bring six trial glasses near their measured densities. So fast a quench leaves more disorder than a real glass has, and the composition may really crystallise or unmix.", "cell": "Number 4 of 6. One cell's values scatter about the glass's.", "atoms_in_the_cell": {"Se": 94, "Si": 6}, "structure": {"method": "A learned potential's quench, last relaxed in r²SCAN+rVV10 by our DFT code.", "cubic_cell_side_angstrom": 14.59, "positions_angstrom": {"Se": [[3.41, 8.36, 12.5], [1.54, 7.73, 9.22], [13.9, 8.79, 6.01], [10.99, 10.27, 4.1], [0.95, 4.32, 14.5], [9.42, 1.71, 8.82], [9.3, 1.09, 0.17], [13.92, 12.57, 13.1], [4.11, 11.22, 0.16], [12.71, 4.12, 4.74], [14.04, 11.36, 8.25], [4.63, 4.34, 5.46], [13.05, 1.17, 0.6], [10.38, 1.16, 5.14], [6.96, 0.49, 11.24], [5.25, 5.06, 7.56], [7.73, 7.56, 9.75], [10.51, 13.6, 2.48], [7.41, 0.25, 1.32], [9.05, 10.16, 10.97], [14.32, 5.05, 7.72], [1.35, 5.42, 9.42], [10.6, 4.16, 11.55], [12.61, 4.21, 12.86], [1.61, 2.05, 5.85], [0.54, 1.55, 12.0], [5.65, 1.85, 8.32], [12.5, 12.94, 3.77], [4.24, 13.77, 6.34], [10.56, 11.85, 11.63], [1.92, 14.3, 8.49], [3.89, 1.33, 2.7], [6.96, 11.27, 10.88], [4.86, 13.69, 2.76], [5.08, 7.46, 7.24], [2.44, 12.84, 11.66], [3.57, 14.31, 10.21], [9.58, 4.68, 0.71], [7.43, 9.78, 4.68], [9.18, 11.23, 5.27], [6.02, 13.76, 4.78], [6.97, 7.08, 12.84], [4.08, 5.27, 0.96], [12.48, 3.88, 8.49], [9.58, 3.55, 2.71], [10.88, 12.56, 0.44], [6.44, 11.52, 8.63], [0.77, 4.39, 2.23], [5.46, 6.83, 2.18], [5.12, 9.24, 13.84], [1.66, 11.34, 5.29], [2.26, 4.24, 5.44], [8.12, 10.02, 0.98], [4.04, 7.47, 3.88], [12.67, 1.83, 5.28], [11.15, 5.45, 9.67], [12.79, 9.04, 10.65], [8.66, 3.04, 13.73], [5.39, 8.11, 9.41], [9.2, 6.06, 6.64], [12.94, 4.41, 2.45], [0.98, 1.83, 8.16], [7.88, 13.24, 7.86], [8.57, 7.7, 0.92], [0.78, 8.75, 2.62], [7.11, 4.21, 10.91], [0.29, 7.35, 4.41], [7.81, 6.24, 4.66], [11.11, 12.99, 9.62], [1.99, 7.99, 14.43], [5.15, 12.91, 13.48], [14.06, 12.45, 2.31], [5.8, 3.92, 0.09], [6.5, 10.49, 2.66], [7.29, 13.0, 14.41], [11.64, 8.52, 5.62], [0.06, 12.69, 6.39], [8.8, 8.1, 7.74], [11.69, 11.33, 8.1], [3.03, 9.46, 3.11], [10.25, 7.4, 2.53], [3.75, 5.14, 11.85], [3.55, 11.56, 6.69], [11.71, 7.74, 12.23], [9.13, 2.48, 6.6], [12.3, 7.87, 1.27], [7.6, 4.04, 3.94], [11.73, 9.27, 14.12], [0.36, 6.52, 13.74], [11.46, 0.63, 12.15], [3.74, 2.75, 11.47], [0.53, 8.9, 11.01], [1.77, 14.2, 0.53], [3.4, 1.42, 0.46]], "Si": [[1.02, 14.11, 12.96], [13.08, 1.98, 13.03], [7.42, 0.57, 9.0], [5.91, 5.16, 12.66], [12.33, 14.01, 13.93], [5.8, 2.4, 10.56]]}}, "density": {"method": "The volume that VASP's r²SCAN+rVV10 gave after the learned potential's quench.", "known_error": "It was about 4% under the measured density in 32 chalcogenide glasses and films.", "g_per_cm3": 4.06}, "thermal_conductivity": {"method": "Calculated by the harmonic theory of Allen and Feldman, in r²SCAN+rVV10 without spin, by our plane-wave PAW DFT code. That relaxed the cell's atoms again at its volume, to 0.003 eV/Å, and found its force constants by perturbation theory, at 300 eV and Γ. They were interpolated to 4×4×4 wavevectors. The long-ranged forces of the Born charges are left out in this cell, where the filled and empty levels at that k-point, which may be a defect's, lie within 0.5 eV, and the levels there are smeared by 0.05 eV. A mode's diffusivity sums its couplings to the others by the heat flux, and we gave that sum's delta function a Gaussian's standard deviation of 0.36 meV, which is four spacings of the lower half of the modes. The modes have Bose–Einstein statistics, and the structure is frozen at every temperature. Anharmonicity, the long free paths of sound waves, any electrons' heat and a film's interfaces are left out.", "known_error": "It usually reads low, and it failed its check on changes. For about 35 chalcogenide glasses and films at room temperature, it gave a median of about 0.75 of the measured value, and 0.6 to 1.15 for eight in ten. Most bulk selenides read about 0.7, as did Ge₂Sb₂Te₅, the best-measured film, while one laboratory's films and two Te-rich glasses mostly read high. It followed the changes among bulk Ge–Ga–Se glasses, but among like tellurides it did worse than assuming none. Other temperatures are unchecked, and many such glasses soften or crystallise below 600 K.", "cautions": ["Some of these results are doubtful; see the notes after them."], "at_300_k_w_per_m_k": 0.131, "along_x_y_and_z_at_300_k_w_per_m_k": [0.143, 0.117, 0.133], "by_temperature_w_per_m_k": {"100 K": 0.122, "150 K": 0.127, "200 K": 0.129, "250 K": 0.13, "300 K": 0.131, "400 K": 0.131, "500 K": 0.132, "600 K": 0.132}, "notes_on_the_results": {"cautions": ["In this cell, some interpolated modes away from Γ are imaginary, and are left out."]}}, "run_times": ["r²SCAN+rVV10 relaxation, perturbation theory and Allen–Feldman sums in our DFT code (100 atoms): 1,250 s on 16 vCPUs (AMD EPYC)."]}